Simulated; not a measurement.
{"formula": "Fe2Ni5Pd5", "space_group": "C2/m", "property": "relaxed structure and formation energy", "method": {"name": "r²SCAN", "program": "dft", "known_error": "On magnetic metals in our tests, it missed measured formation enthalpies by 0.08 eV per atom and volumes by 2% on average. Its competing phases and elements may have used any of our builds. Put on one zero, their energies agreed within 0.13 meV per atom in nine of ten, but about one magnetic run in fifty ended in another state."}, "notes": ["A learned potential took the relaxation's first steps, and DFT finished it. No distortion of lower symmetry was looked for, except any that an order of spins or orbitals brings, so the crystal may be unstable against one.", "The hull is built from a list of measured and predicted phases of these elements, in the same method. Most of those were relaxed by a learned potential and then loosely by DFT, which in a few left the potential's cell as it was.", "In our tests the cohesive energies of 22 transition metals missed by 0.4 eV per atom on average, and a compound carries its elements' errors in proportion.", "The states at the Fermi level are averaged over about 0.1 eV.", "A label such as Ni1 counts that element's sites, in the structure's order.", "The formation energy is relative to ferromagnetic bcc Fe, ferromagnetic fcc Ni and fcc Pd (ferromagnetic in r²SCAN, unlike the real metal; the moments lower that metal by about 10 meV per Pd atom).", "Our list of phases has no other structure of this formula, so none was compared.", "r²SCAN puts the magnetic metals Cr, Fe and Co too low in energy beside many of their compounds, so one that has been made can seem unstable, most of all where that element is among its competing phases. In our tests, the formation energies of CoSb, Co₂P, Zr₂Co, HfCo₂, FeGe, FeSi and Cr₃Si lay about 0.1 to 0.2 eV per atom above measured ones, but those of Pt's alloys with Cr or Fe (CrPt₃, FePt, FePt₃ and Fe₃Pt) lay about as far below.", "r²SCAN can give a metal moments that are too large, or that the real one lacks, and can choose the wrong order."], "values": {"formation_energy_eV_per_atom": -0.066, "energy_above_hull_meV_per_atom": 52, "cohesive_energy_eV_per_atom": 4.49, "band_gap_eV": 0.0, "states_at_fermi_level_per_eV_per_atom": 0.65, "unenhanced_sommerfeld_coefficient_mJ_per_K2_per_mol_of_atoms": 1.52, "density_g_per_cm3": 10.18, "volume_Å3_per_atom": 12.74, "magnetic_order": "ferromagnetic", "kind_of_order_is_decided_in_this_method": true, "net_moment_μB_per_formula_unit": 11.71, "dimensions_of_bonding": 3, "is_polar": false, "nearest_neighbours_Å": {"Fe–Ni": 2.53, "Ni–Pd": 2.55, "Fe–Pd": 2.57}, "neighbours": {"Fe": "7 Ni at 2.53 to 2.67 Å and 5 Pd (3 at 2.57, 1 at 2.58 and 1 at 2.68 Å) [cuboctahedron]", "Ni1": "6 Pd (4 at 2.55 and 2 at 2.62 Å), 2 Ni at 2.58 Å and 4 Fe at 2.67 Å [cuboctahedron]", "Ni2": "2 Fe at 2.53 Å, 3 Ni (1 at 2.55, 1 at 2.58 and 1 at 2.71 Å) and 7 Pd at 2.60 to 2.83 Å [cuboctahedron]", "Ni3": "5 Pd (1 at 2.55, 2 at 2.60 and 2 at 2.62 Å), 4 Ni (1 at 2.55, 2 at 2.59 and 1 at 2.71 Å) and 3 Fe (2 at 2.57 and 1 at 2.59 Å) [cuboctahedron]", "Pd1": "2 Fe at 2.58 Å, 8 Ni (4 at 2.61 and 4 at 2.62 Å) and 2 Pd at 2.66 Å [cuboctahedron]", "Pd2": "6 Ni at 2.55 to 2.73 Å, 2 Fe at 2.57 Å and 4 Pd (1 at 2.66, 2 at 2.69 and 1 at 2.73 Å) [cuboctahedron]", "Pd3": "5 Ni (2 at 2.55, 2 at 2.60 and 1 at 2.83 Å), 2 Fe at 2.57 and 2.68 Å and 5 Pd (2 at 2.69 and 3 at 2.73 Å) [cuboctahedron]"}, "shortest_distances_of_other_pairs_Å": {"Fe–Fe": 3.67}, "lowest_mixture_of_other_formulas": [{"formula": "FeNiPd4", "space_group": "Cmmm", "share_of_atoms": 0.625, "formation_energy_eV_per_atom": -0.137, "structure_is_by_analogy": true}, {"formula": "FeNi8", "space_group": "I4/mmm", "share_of_atoms": 0.225, "formation_energy_eV_per_atom": -0.06, "structure_is_from": "Alexandria"}, {"formula": "FeNi3", "space_group": "Pm-3m", "share_of_atoms": 0.15, "formation_energy_eV_per_atom": -0.13, "structure_is_from": "the Materials Project"}], "energy_above_that_mixture_meV_per_atom": 52}, "structure": {"cell": {"a": 11.116, "b": 3.669, "c": 8.364, "beta": 116.34}, "sites": [["Fe", "4i", 0.4144, 0, 0.7412], ["Ni", "2a", 0, 0, 0], ["Ni", "4i", 0.0728, 0, 0.7466], ["Ni", "4i", 0.1675, 0, 0.4987], ["Pd", "2d", 0, 0.5, 0.5], ["Pd", "4i", 0.2457, 0, 0.2551], ["Pd", "4i", 0.3436, 0, 0.0083]], "relaxed_in": "r²SCAN", "before_relaxation": {"source": "a calculated one from the Alexandria database", "space_group": "C2/m", "cell": {"a": 11.244, "b": 3.694, "c": 8.449, "beta": 116.36}, "sites": [["Fe", "4i", 0.415, 0, 0.7422], ["Ni", "2a", 0, 0, 0], ["Ni", "4i", 0.0722, 0, 0.7467], ["Ni", "4i", 0.1669, 0, 0.4976], ["Pd", "2d", 0, 0.5, 0.5], ["Pd", "4i", 0.2462, 0, 0.2556], ["Pd", "4i", 0.3432, 0, 0.0076]]}}, "run_times": {"relaxation_and_ground_state": ["The learned potential PET-OMat, first guess at the structure, which DFT may not use (12 atoms): 8 s on 4 vCPUs (AMD EPYC).", "r²SCAN single point, 2 runs (12 atoms): 17 s (81 k-points, spin-polarised) and 33 s (288 k-points, light settings) on 4 vCPUs (Intel Xeon).", "r²SCAN single point, 20 runs (spin-polarised): from 10 s (12 atoms, 300 k-points, light settings) to 3.7 min (48 atoms, 96 k-points, light settings) on 16 vCPUs, summing to 25 min.", "r²SCAN relaxation, 2 runs (spin-polarised): 38 s (12 atoms, 240 k-points, 5 steps) and 75 s (24 atoms, 144 k-points, 4 steps) on 16 vCPUs (Intel Xeon).", "r²SCAN single point with band energies, 2 runs (12 atoms, 675 k-points, bands at 212 k-points, spin-polarised): 35 s to 1.7 min each on 16 vCPUs.", "Together these used 7.8 vCPU-hours."]}}